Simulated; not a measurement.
{"formula": "Ir2HfIn", "space_group": "I4/mmm", "property": "orbital make-up of the electronic states", "method": {"name": "r²SCAN, with Löwdin's projections of the states", "program": "our DFT code", "known_error": "In our tests on 61 crystals, our DFT code and VASP agreed within 0.05 eV on a centre and 1 point on a share nine times in ten, but another choice of orbitals often changes a share by 10 to 60% of itself, and typically moves a centre by 0.1 eV, or by 0.3 for an early metal's d and 0.7 for a metal's p."}, "notes": ["Our DFT code projects the states on free atoms' orbitals, made orthogonal by Löwdin's method, and our own script averages over energy, so counts and shares are approximate.", "A shell's centre is the mean energy of the middle 80% of its filled states, over all its element's atoms, and its marks are the means around their 10% and 90% points. Its count includes its share of the bonds, so a formally empty shell has one too.", "Energies are from the Fermi level, and states are counted down to −12 eV, or −17 for Hf 5d, In 5s and In 5p. A shell may have gaps between its marks, so its centre is a mean and needn't be a level. Weight in a distant band can pull a mark far out, and the centre too.", "Densities of states are of both spins, and are converged to about 5%, except beside narrow peaks and in dips. Those at the Fermi level are averaged over about 0.1 eV, so beside a steep edge they take in its tail.", "The rest of the states lies in shells that aren't named, such as most elements' outer s, or in no orbital, as between the atoms. Most metals' empty p shells aren't projected on, so their neighbours' counts and shares take in part of that weight.", "These states are calculated without spin–orbit coupling, which would split Hf 5d, In 5p and Ir 5d."], "values": {"filled_shells": {"Ir 5d": {"electrons_per_atom": 8.0, "centre_eV": -3.0, "lower_mark_eV": -4.9, "upper_mark_eV": -1.4}, "Hf 5d": {"electrons_per_atom": 2.9, "centre_eV": -3.43, "lower_mark_eV": -6.4, "upper_mark_eV": -1.1}, "In 5s": {"electrons_per_atom": 1.1, "centre_eV": -7.18, "lower_mark_eV": -9.2, "upper_mark_eV": -2.1}, "In 5p": {"electrons_per_atom": 2.3, "centre_eV": -4.16, "lower_mark_eV": -6.9, "upper_mark_eV": -1.1}}, "states_at_the_fermi_level_per_eV_per_atom": 0.21, "mean_states_per_eV_per_atom_in_ranges_from_the_fermi_level": {"−1.5 to 0 eV": 0.48, "−0.3 to 0 eV": 0.22, "0 to 0.3 eV": 0.21, "0 to 1.5 eV": 0.47}, "shares_at_the_fermi_level_percent": {"Ir 5d": 45, "Hf 5d": 27, "In 5p": 16, "In 5s": 3, "the rest": 10}, "states_at_the_fermi_level_per_eV_per_atom_of_its_element": {"Ir 5d": 0.19, "Hf 5d": 0.23, "In 5s": 0.022, "In 5p": 0.13}}, "structure": {"cell": {"a": 4.316, "c": 7.239}, "sites": [["Ir", "4d", 0, 0.5, 0.25], ["Hf", "2a", 0, 0, 0], ["In", "2b", 0, 0, 0.5]], "relaxed_in": "r²SCAN", "starting_structure": "a calculated one from the Open Quantum Materials Database"}, "ground_state": {"method": "r²SCAN", "program": "our DFT code", "energy_above_hull_meV_per_atom": 0, "magnetic_order": "none"}, "notes_on_the_results": {"notes": ["Within 1.5 eV of the Fermi level the density of states, per eV and atom and averaged over about 0.1 eV, is highest (1.43) at +1.25 eV. It stays above half of that from +1.12 to +1.43 eV. Within 1.5 eV of the Fermi level it is lowest (0.21) at +0.20 eV."]}, "run_times": {"this_property": ["Our DFT code, r²SCAN single point with density of states (4 atoms, 10×10×10 k-mesh, 18×18×18 k-mesh for the density of states): 28 s on 4 vCPUs (AMD EPYC)."]}}